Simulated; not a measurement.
{"formula": "CeRuS3", "space_group": "Pnma", "property": "band gap", "method": {"name": "HSE06, without phonons or spin–orbit coupling, but for the values that name the coupling", "program": "dft", "known_error": "In our three tests on gaps that end in an empty f level, HSE06 without spin–orbit coupling lay 0 to 1.1 eV above the measured optical gap."}, "notes": ["In our tests on eight semiconductors of Ru or Ir, HSE06's gaps were 0.3 eV wider than measured on average, and r²SCAN's were the nearer in six.", "Coordinates of k are in the reciprocal axes of the conventional cell.", "The remaining notes are on the crystal's structure and ground state.", "r²SCAN leaves the 4f electron of trivalent Ce at the Fermi level, which can make an insulator a metal. A partly filled 4f shell has several states in r²SCAN, and a calculation can end in one that is up to 0.1 eV per atom above the lowest."], "caution": "The crystal's structure or ground state is in some doubt; see the notes after the results.", "structure": {"cell": {"a": 6.936, "b": 8.907, "c": 6.008}, "sites": [["Ce", "4c", 0.1152, 0.25, 0.4371], ["Ru", "4a", 0, 0, 0], ["S", "4c", 0.463, 0.25, 0.6397], ["S", "8d", 0.1856, 0.5544, 0.6591]], "relaxed_in": "r²SCAN", "starting_structure": "a guess, made by putting other elements into another crystal's structure, and relaxing or resizing it with learned potentials"}, "values": {"band_gap_eV": 1.04, "gap_type": "indirect", "valence_top_at": "zone-boundary point k = (0.5, 0, 0.5)", "conduction_bottom_at": "Γ", "least_direct_gap_eV": 1.14, "least_direct_gap_at": "zone-boundary point k = (0.5, 0, 0.5)", "band_gap_with_spin_orbit_eV": 0.97}, "ground_state": {"method": "r²SCAN", "program": "dft", "energy_above_hull_meV_per_atom": 88, "band_gap_eV": 0.37, "magnetic_order": "none"}, "notes_on_the_results": {"notes": ["The gap with spin–orbit coupling is HSE06's, less the 0.07 eV that the coupling takes from the gap in r²SCAN on this structure.", "The remaining notes are on the crystal's structure and ground state.", "Its Ce comes out tetravalent, with no moment, which is doubtful in a compound without N, O, F or Cl: in our tests Ce was trivalent in all 30 such compounds that had a gap and a measured structure, though most of their formulas ask for that. So the real crystal, if it exists, may have moments on Ce, and then a narrower gap or none, whatever the method's usual error."]}, "run_times": {"this_property": ["HSE06 single point with band energies (20 atoms, 54 k-points, bands at 10 k-points): 5.0 min on 16 vCPUs (AMD EPYC).", "r²SCAN+SOC single point with band energies (20 atoms, 54 k-points, with a search for the band edges over many further k-points): 15 s on 16 vCPUs (AMD EPYC).", "Together these used 84 vCPU-minutes.", "Of these, the runs added for a study of the band edges with spin–orbit coupling (methods run: r²SCAN+SOC) used 4.0 vCPU-minutes.", "A calculation may also rest on runs that weren't added for it."]}}